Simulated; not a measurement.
{"formula": "SeS", "space_group": "C2", "property": "relaxed structure and formation energy", "method": {"name": "r²SCAN+rVV10", "program": "dft", "known_error": "On crystals of molecules or chains in our tests, it missed measured formation enthalpies by 0.07 eV per atom and volumes by 3% on average."}, "notes": ["The hull is built from a list of measured and predicted phases of these elements, in the same method. Most of those were relaxed by a learned potential and then loosely by DFT, which in a few left the potential's cell as it was.", "The formation energy is relative to trigonal Se and orthorhombic S₈.", "The gap in r²SCAN+rVV10 is typically 20 to 30% too narrow, by our tests."], "caution": "Some of these results are doubtful; see the notes after them.", "values": {"formation_energy_eV_per_atom": 0.056, "energy_above_hull_meV_per_atom": 56, "cohesive_energy_eV_per_atom": 2.83, "band_gap_eV": 1.51, "gap_is_direct": false, "least_direct_gap_eV": 1.78, "density_g_per_cm3": 3.39, "volume_Å3_per_atom": 27.17, "magnetic_order": "none", "dimensions_of_bonding": 1, "is_polar": true, "nearest_neighbours_Å": {"S–S": 2.13, "Se–S": 2.14}, "neighbours": {"Se": "1 S at 2.14 Å and 1 Se at 2.43 Å (S–Se–Se 106°)", "S": "1 S at 2.13 Å and 1 Se at 2.14 Å (S–S–Se 109°)"}, "lowest_mixture_of_other_formulas": [{"formula": "S", "share_of_atoms": 0.5}, {"formula": "Se", "share_of_atoms": 0.5}], "energy_above_that_mixture_meV_per_atom": 56}, "measured": ["Measured on Se4S4 (phase not stated): density 3.2 g/cm³.", "Measured on SeS (phase not stated): density 3.056 g/cm³ (273 K)."], "structure": {"cell": {"a": 8.058, "b": 5.38, "c": 5.014, "beta": 89.93}, "sites": [["Se", "4c", 0.1086, 0, 0.1683], ["S", "4c", 0.0966, 0.3586, 0.3542]], "relaxed_in": "r²SCAN+rVV10", "before_relaxation": {"source": "a calculated one from the Alexandria database", "space_group": "C2", "cell": {"a": 9.227, "b": 5.854, "c": 5.501, "beta": 92.9}, "sites": [["Se", "4c", 0.0996, 0, 0.1416], ["S", "4c", 0.0896, 0.2952, 0.4001]]}}, "notes_on_the_results": {"notes": ["DFT reaches this structure both by itself and after a learned potential has taken the relaxation's first steps. No distortion of lower symmetry was looked for, except any that an order of spins or orbitals brings, so the crystal may be unstable against one.", "The crystal's relaxation moved far from the starting structure.", "The strongest bonds, judged by their lengths, form chains, and the shortest contact between those is Se–S at 3.46 Å.", "Another structure of this formula, one built by analogy with a form of TeSe, in space group P1, lies 14 meV per atom below the crystal. That structure has a formation energy of 0.042 eV per atom and 25.7 Å³ per atom, and is listed with 6 atoms in its primitive cell. On its own mesh of k-points, that structure's gap is 1.6 eV in r²SCAN+rVV10.", "No moments survive from a start with parallel spins.", "The band gap is indirect, from a point near k = (0, 0.44, 0) to Γ. The least direct gap lies at Γ. Here k is in the reciprocal axes of the conventional cell."]}, "run_times": {"relaxation_and_ground_state": ["The learned potential PET-MAD, first guess at the structure, which DFT may not use (4 atoms): 15 s on 4 vCPUs (Intel Xeon).", "r²SCAN+rVV10 single point, 2 runs (4 atoms, spin-polarised): 22 s (60 k-points) and 28 s (72 k-points) on 4 vCPUs (AMD EPYC).", "r²SCAN+rVV10 relaxation, 4 runs (4 atoms): from 10 s (72 k-points, 2 steps) to 6.4 min (72 k-points, 28 steps) on 4 vCPUs, summing to 9.6 min.", "r²SCAN+rVV10 relaxation (4 atoms, 360 k-points, 6 steps): 24 s on 16 vCPUs (Intel Xeon).", "r²SCAN+rVV10 single point with band energies, 2 runs (4 atoms, 72 k-points): 7 s (bands at 39 k-points) and 12 s (bands at 155 k-points) on 4 vCPUs (AMD EPYC).", "Together these used 50 vCPU-minutes."]}}